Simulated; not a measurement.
{"formula": "Cs3B3Se10", "space_group": "P-1", "property": "refractive index and optical absorption", "method": {"name": "r²SCAN+rVV10 by independent particles, moved to HSE06's gap, without excitons, local fields, phonons or spin–orbit coupling", "program": "dft", "known_error": "In our tests on 54 crystals with direct gaps over 1.2 eV, it missed the refractive index measured below the gap by 3% on average, while Abbe numbers were about a quarter too high, and absorption near the edge was often only half the measured."}, "notes": ["The onsets share the error of HSE06's gap. In our tests on 150 semiconductors to which it gave 1 to 4 eV, HSE06 missed the measured gap by 0.3 eV on average, and was up to about 1 eV too narrow in ionic ones.", "The remaining notes are on the crystal's structure and ground state.", "The gap in r²SCAN+rVV10 is typically 20 to 30% too narrow, by our tests."], "structure": {"cell": {"a": 7.555, "b": 8.414, "c": 15.124, "alpha": 75.14, "beta": 84.75, "gamma": 79.28}, "sites": [["Cs", "2i", 0.0442, 0.3401, 0.2167], ["Cs", "2i", 0.249, 0.8307, 0.1435], ["Cs", "2i", 0.3354, 0.8207, 0.515], ["B", "2i", 0.0945, 0.3051, 0.5911], ["B", "2i", 0.2677, 0.0455, 0.7646], ["B", "2i", 0.3886, 0.6973, 0.9071], ["Se", "2i", 0.0712, 0.0705, 0.67], ["Se", "2i", 0.1442, 0.2838, 0.4589], ["Se", "2i", 0.1539, 0.5686, 0.3796], ["Se", "2i", 0.202, 0.915, 0.894], ["Se", "2i", 0.2298, 0.535, 0.983], ["Se", "2i", 0.2846, 0.2745, 0.7817], ["Se", "2i", 0.3088, 0.3932, 0.6229], ["Se", "2i", 0.407, 0.2638, 0.0257], ["Se", "2i", 0.4613, 0.658, 0.7787], ["Se", "2i", 0.4856, 0.0649, 0.2817]], "relaxed_in": "r²SCAN+rVV10", "starting_structure": "a measured one from the Crystallography Open Database"}, "values": {"refractive_index_at_long_wavelengths": 2.24, "electronic_permittivity": 5.03, "refractive_index_at_589_nm": 2.38, "refractive_index_at_589_nm_by_polarisation": {"at 10° from a": 2.18, "at 26° from c": 2.21, "at 42° from b": 2.7}, "birefringence_at_long_wavelengths": 0.401, "birefringence_at_589_nm": 0.518, "abbe_number": 11, "onset_of_direct_absorption_at_1_per_μm_eV": 2.96, "onset_above_band_gap_eV": 0.22, "onset_of_direct_absorption_at_10_per_μm_eV": 3.26, "direct_absorption_at_589_nm_per_μm": 0, "efficiency_of_an_ideal_solar_cell_0.5_μm_thick_by_direct_absorption_percent": 4.8}, "ground_state": {"method": "r²SCAN+rVV10", "program": "dft", "energy_above_hull_meV_per_atom": 0, "magnetic_order": "none"}, "notes_on_the_results": {"notes": ["Every transition is moved up by 0.71 eV, which makes the least direct gap 2.88 eV, as in HSE06. The band gap in HSE06 is 2.74 eV, and without phonons nothing is absorbed between the two.", "The transition across r²SCAN+rVV10's least direct gap, at Γ, is forbidden or nearly so: its Kane energy 2|p|²/m is under 0.01 eV. The first transition at that point whose mean Kane energy is 1 eV or more lies 0.65 eV higher.", "Some polarisation reaches 1 per μm at 2.91 eV, and at 3.03 eV all of them do, a spread of 0.12 eV. The first polarisation lies at 44° from c and the last at 48° from a, 85° apart.", "Up to 10 eV, the mean ε₂, smoothed by 0.1 eV, has peaks of 3.6 at 3.6 eV, 5.0 at 5.3 eV and 7.2 at 7.5 eV.", "Sunlight (AM1.5G) offers 3.6 mA/cm² above the band gap of 2.74 eV, of which a film 500 nm thick on a mirror, with no reflection at its front, absorbs 2.1 by direct transitions. With only the radiative loss of a perfect absorber with that gap, a film's efficiency would be 4.8%."]}, "run_times": {"this_property": ["HSE06 single point with band energies (32 atoms, 8 k-points, bands at 6 k-points): 69 s on 32 vCPUs (AMD EPYC).", "r²SCAN+rVV10 single point with independent-particle optics (32 atoms, 24 k-points, 12-point k-mesh for the optics, 357 bands, k·p interpolation between the k-points): 82 s on 16 vCPUs (AMD EPYC).", "r²SCAN+rVV10 single point with independent-particle optics (32 atoms, 24 k-points, 1 k-point for the optics, 59 empty bands): 49 s on 16 vCPUs (AMD EPYC).", "Together these used 72 vCPU-minutes."]}}